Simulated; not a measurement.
{"series": "The coherent twin boundary on (1 1 1) in zinc-blende BAs, by biaxial strain", "what_changes": "the biaxial strain", "about": "These values are gathered from the members' own records, and the series may have further members that aren't given here. A pair of members is compared in the methods that have both. The methods disagree on it if two put it in opposite orders, each by more than any stated margin, and it's otherwise too close to tell if one is within that margin. Signs are counted likewise. A percentage is null where the mean size is within the margin. Agreement between methods doesn't show that they're right.", "quantities": [{"quantity": "the fault's energy, in mJ/m²", "methods_and_checks": [{"for": ["−2% of biaxial strain", "+2% of biaxial strain"], "about": "r²SCAN relaxed a member in the DFT code, with plane waves and PAW, and any other functional is a single point on that structure, scaled to its own volume but for HSE06 and TASK. The strain lies in the fault's plane, and the crystal is free along the normal. Against measured intrinsic, I2 and single Shockley faults in 20 semiconductors, the median error was 10% (6 mJ/m²) in r²SCAN, 11% in HSE06, 18% in PBEsol and 29% in LDA. r²SCAN missed by a factor of 1.7 to 4.6 in ZnO, where it was low, and in GaN, InN, BeO, ZnS and ZnSe, where it was high. Other stackings' energies weren't checked. The effect of strain or of carriers hasn't been checked against measurements."}, {"for": ["none"], "about": "r²SCAN relaxed a member in the DFT code, with plane waves and PAW, and any other functional is a single point on that structure, scaled to its own volume but for HSE06 and TASK. Against measured intrinsic, I2 and single Shockley faults in 20 semiconductors, the median error was 10% (6 mJ/m²) in r²SCAN, 11% in HSE06, 18% in PBEsol and 29% in LDA. r²SCAN missed by a factor of 1.7 to 4.6 in ZnO, where it was low, and in GaN, InN, BeO, ZnS and ZnSe, where it was high. Other stackings' energies weren't checked."}], "members": [{"member": "−2% of biaxial strain", "r2SCAN": -7.5, "HSE06": -8.3, "PBEsol": -23.7, "LDA": -25.6}, {"member": "none", "r2SCAN": 15.9, "HSE06": 14.4, "PBEsol": -0.3, "LDA": -1.0}, {"member": "+2% of biaxial strain", "r2SCAN": 39.0, "HSE06": 36.8, "PBEsol": 23.0, "LDA": 23.4}], "agreement": {"margin": 2.0, "all methods": {"on_each_member's_sign": {"agree": 2, "disagree": 0, "too_close_to_tell": 1}, "on_each_pair's_order": {"agree": 3, "disagree": 0}}, "HSE06 against r2SCAN": {"on_each_member's_sign": {"agree": 3, "disagree": 0}, "on_each_pair's_order": {"agree": 3, "disagree": 0}, "mean_difference": -1.5, "mean_absolute_difference_as_percent_of_the_mean_size": 7.2, "mean_absolute_difference_in_changes_between_members_as_percent_of_their_mean_size": 3.0}, "PBEsol against r2SCAN": {"on_each_member's_sign": {"agree": 2, "disagree": 0, "too_close_to_tell": 1}, "on_each_pair's_order": {"agree": 3, "disagree": 0}, "mean_difference": -16.1, "mean_absolute_difference_as_percent_of_the_mean_size": 77.6, "mean_absolute_difference_in_changes_between_members_as_percent_of_their_mean_size": 0.4}, "LDA against r2SCAN": {"on_each_member's_sign": {"agree": 2, "disagree": 0, "too_close_to_tell": 1}, "on_each_pair's_order": {"agree": 3, "disagree": 0}, "mean_difference": -16.9, "mean_absolute_difference_as_percent_of_the_mean_size": 81.1, "mean_absolute_difference_in_changes_between_members_as_percent_of_their_mean_size": 5.4}}}, {"quantity": "the narrowing of the gap in the repeated cell, in eV", "methods_and_checks": [{"for": ["−2% of biaxial strain", "+2% of biaxial strain"], "about": "Repeating the fault confines an edge that it doesn't bind, which lessens a narrowing or makes it negative. A lone fault has no such part. r²SCAN relaxed a member in the DFT code, with plane waves and PAW, and any other functional is a single point on that structure, scaled to its own volume but for HSE06 and TASK. Against 12 measured falls of an exciton's energy at stacking faults, HSE06's narrowing had a median error of 23% (0.03 eV). It was within 15% for six of seven faults in 4H-SiC and 78% too large for the (4,1) fault, and 31 to 52% too small in GaN, ZnO and GaAs. Other boundaries' levels weren't checked. Cells half as long again moved five narrowings by 0.02 eV (14%) on average, and more than doubled 3C-SiC's, which is polar. The effect of strain or of carriers hasn't been checked against measurements."}, {"for": ["none"], "about": "Repeating the fault confines an edge that it doesn't bind, which lessens a narrowing or makes it negative. A lone fault has no such part. r²SCAN relaxed a member in the DFT code, with plane waves and PAW, and any other functional is a single point on that structure, scaled to its own volume but for HSE06 and TASK. Against 12 measured falls of an exciton's energy at stacking faults, HSE06's narrowing had a median error of 23% (0.03 eV). It was within 15% for six of seven faults in 4H-SiC and 78% too large for the (4,1) fault, and 31 to 52% too small in GaN, ZnO and GaAs. Other boundaries' levels weren't checked. Cells half as long again moved five narrowings by 0.02 eV (14%) on average, and more than doubled 3C-SiC's, which is polar."}], "members": [{"member": "−2% of biaxial strain", "HSE06": -0.044, "r2SCAN": -0.043, "TASK": -0.045}, {"member": "none", "HSE06": -0.026, "r2SCAN": -0.024, "TASK": -0.027}, {"member": "+2% of biaxial strain", "HSE06": -0.033, "r2SCAN": -0.031, "TASK": -0.037}], "agreement": {"margin": 0.01, "all methods": {"on_each_member's_sign": {"agree": 3, "disagree": 0}, "on_each_pair's_order": {"agree": 1, "disagree": 0, "too_close_to_tell": 2}}, "r2SCAN against HSE06": {"on_each_member's_sign": {"agree": 3, "disagree": 0}, "on_each_pair's_order": {"agree": 2, "disagree": 0, "too_close_to_tell": 1}, "mean_difference": 0.00167, "mean_absolute_difference_as_percent_of_the_mean_size": 4.9, "mean_absolute_difference_in_changes_between_members_as_percent_of_their_mean_size": 5.6}, "TASK against HSE06": {"on_each_member's_sign": {"agree": 3, "disagree": 0}, "on_each_pair's_order": {"agree": 1, "disagree": 0, "too_close_to_tell": 2}, "mean_difference": -0.002, "mean_absolute_difference_as_percent_of_the_mean_size": 5.8, "mean_absolute_difference_in_changes_between_members_as_percent_of_their_mean_size": 16.7}}}]}